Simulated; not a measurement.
{"film": "borophosphosilicate glass with three B and two P to 14 Si", "guest": "Ta", "charge": "0", "method": "Plane-wave PAW DFT in our DFT code, at Γ, in fixed periodic cells with one added atom of the guest. Many starts were proposed by a learned potential, and r²SCAN found every structure here, with a cutoff of 330 eV, coarse grids and a held total spin. Energies are single points at those structures, with a free spin and the program's search for lower electronic states, in r²SCAN, r²SCAN+rVV10 and PBEsol at 570 eV, and in HSE06 and DD-PBE0 at 510 eV. (The cutoffs are smooth, and the program's warnings quote their upper ends, 10% higher.) Another method may prefer another site, spin or path than r²SCAN's. DD-PBE0 is PBE0 with 1/ε∞ of exact exchange, here 0.46. A full shell with a wide gap was tested for a magnetic state only in r²SCAN. There is no spin–orbit coupling, and no thermal or zero-point term. A cell's highest filled and lowest empty Kohn–Sham levels are given where they lie at the guest, shifted for its images, which can put them outside the gap.", "cells": "The film is modelled by 5 periodic cells, with no surface, which were chosen from 12 for a low energy and a wide gap. Each was built from chosen groups, with no dangling bond, by Wooten, Winer and Weaire's bond switching on our own rough springs, at a chosen 2.18 g/cm³, so its chemistry is assumed, and a deposited film has more defects. The learned potential PET-MAD-S 1.6 then relaxed each, with or without a brief anneal, and kept whichever of 40 or more local disturbances lowered it, and r²SCAN+rVV10 relaxed it to zero stress. This record uses 2 of them.", "check_against_measurements": "This film and charge haven't been checked. In the method's main check, which it missed, singly charged ions' barriers in SiO₂ and As₂Se₃ were about a quarter too low. Six looser comparisons were from 56% too low to 31% too high, and four disputed or doubtful measurements were missed by factors of 2 to 9.", "known_errors": "Cells' barriers scatter by a median 21% of their mean. A missed chain leaves a barrier too high, and a missed site too low. Searched twice as hard from another seed, 11 barriers under 2.8 eV moved by a mean of 7% (37% at worst). Higher ones are usually too high: 11 moved by a mean of 12% (39% at worst), mostly downwards. The RPA, at r²SCAN's structures, differed from 113 full shells' barriers by a mean of 4%, and VASP's r²SCAN from 14 barriers by 1%. In cells four times as large, 9 barriers at charge +1 moved by a mean of 1.4%, and 3 other saddles weren't found again. Real films have rarer and deeper traps, and other defects, than a few small cells do.", "film_alone": {"atoms_in_a_cell": {"Si": 28, "B": 6, "P": 4, "O": 75}, "density_g_per_cm3": 2.26, "r²SCAN_permittivity_at_Γ_as_a_median_of_three_cells": {"static": 3.95, "optical": 2.19}, "gap_at_Γ_eV": {"r²SCAN": 5.89, "r²SCAN+rVV10": 5.76, "PBEsol": 5.25, "HSE06": 7.01, "DD-PBE0": 9.91}}, "definitions": "A cell's barrier is the highest top on the lowest chain of hops found that takes the guest from its lowest site to a site at least 10 Å away, and counts from the lowest site. The search, in r²SCAN, pulled the guest from the low sites in many directions, ran elastic bands between some of them, converged the saddles that mattered, and relaxed to both sides of each. The other methods were run only at the first site and r²SCAN's one or two highest tops, so they can miss their own highest. It's that atom's own barrier, with no field and no other defect. The charge is the whole cell's, and the barrier has no correction for its images. The film's strain energy is that of its atoms as they stand, with the guest taken away, over the untouched film. Its lasting change compares the last site with the first, each emptied and relaxed. Two of the film's atoms count as bonded up to 0.33 Å over their covalent radii's sum, unless both are Si, Ge, B or P and they share two or more N, O or C neighbours. A bond is listed as broken or made only if their distance also changes by over 0.5 Å, and a metal's contacts with metals, Si or Ge aren't listed.", "this_charge's_mean_energy_over_the_stablest_at_mid-gap_eV": {"r²SCAN": 0.01, "HSE06": 0.33}, "mean_barrier_eV": {"r²SCAN": 7.22, "r²SCAN+rVV10": 7.18, "PBEsol": 6.99, "HSE06": 7.22, "DD-PBE0": 7.39}, "methods_spread_percent_of_r²SCAN's": 6, "methods_agree_on_the_cells'_order": true, "rates": {"about": "log₁₀ of the rate a second of such a move, from each method's mean barrier, with an assumed prefactor of 10¹³ a second, no field, and the film and the charge unchanged. An error of 0.2 eV is 1.5 powers of ten at 400 °C.", "100 °C": {"r²SCAN": -84.5, "r²SCAN+rVV10": -84.0, "PBEsol": -81.4, "HSE06": -84.5, "DD-PBE0": -86.8, "r²SCAN's_slowest_and_fastest_cells": [-86.8, -82.2]}, "400 °C": {"r²SCAN": -41.1, "r²SCAN+rVV10": -40.8, "PBEsol": -39.3, "HSE06": -41.1, "DD-PBE0": -42.3, "r²SCAN's_slowest_and_fastest_cells": [-42.3, -39.8]}}, "by_cell": {"cell 1": {"search": "5 paths that a learned potential proposed, 204 pulls (73 of them drawing together atoms of the film that had lost a bond) and 4 bands met 186 sites and 25 converged saddles, in 18,045 force calls, of which the last 8,306 gained little or nothing.", "barrier_eV": {"r²SCAN": 7.05, "r²SCAN+rVV10": 7.0, "PBEsol": 6.91, "HSE06": 7.0, "DD-PBE0": 7.0}, "r²SCAN": {"lowest_site": {"film's_bonds_changed": {"broken": {"P–O": 3}}, "neighbours_Å": "O 1.86, O 1.90, O 1.90, O 1.95", "guest's_Bader_charge_e": 2.7, "cell's_moment_μB": 1.0, "guest's_Hirshfeld_moment_μB": 0.05, "highest_filled_level": {"over_the_film's_valence_edge_eV": 2.33, "share_on_the_guest": 0.04}, "lowest_empty_level": {"over_the_film's_valence_edge_eV": 4.08, "share_on_the_guest": 0.12}, "film's_strain_energy_eV": 13.33, "atoms_within_3.6_Å_of_the_guest_xyz": "O -1.30 1.21 0.56; O 0.57 -0.56 1.72; O 1.67 0.64 -0.65; O -0.74 -0.66 -1.68; P -0.96 -2.06 -0.77; B -2.33 2.00 0.16; Si 2.53 1.96 -0.30; O 2.04 2.56 1.11; Si 0.87 -1.30 3.11; O -2.90 1.74 -1.06"}, "highest_top": {"distance_from_the_lowest_site_Å": 4.3, "film's_bonds_changed_since_then": {"broken": {"P–O": 1}, "made": {"B–O": 1, "P–O": 3}}, "neighbours_Å": "O 1.85, O 2.27", "guest's_Bader_charge_e": 1.33, "cell's_moment_μB": 3.0, "guest's_Hirshfeld_moment_μB": 2.55, "highest_filled_level": {"over_the_film's_valence_edge_eV": 3.33, "share_on_the_guest": 0.73}, "lowest_empty_level": {"over_the_film's_valence_edge_eV": 4.59, "share_on_the_guest": 0.64}, "film's_strain_energy_eV": 7.96, "atoms_within_3.6_Å_of_the_guest_xyz": "O 1.50 0.71 -0.81; O -1.48 0.38 -1.68; O 0.08 -2.99 0.12; O 2.28 -1.94 -0.32; O -2.94 0.69 0.49; Si -3.06 0.33 -1.11; Si -0.87 0.27 -3.29; B 3.02 0.72 -1.59; P 1.45 -3.20 -0.68"}, "hops": [{"top_eV": 2.27, "neighbours_at_the_top_Å": "O 1.79, O 1.89, O 1.91, O 2.10, P 2.37", "next_site_eV": 0.79, "neighbours_there_Å": "O 1.73, O 1.88, O 1.92, O 2.38, P 2.47", "guest_moves_Å": 0.5, "film's_largest_move_Å": 1.4}, {"top_eV": 4.99, "neighbours_at_the_top_Å": "O 1.85, P 2.28, O 2.28, O 2.41, O 2.50", "next_site_eV": 3.68, "neighbours_there_Å": "O 1.79, P 2.36, O 2.53, O 2.55", "guest_moves_Å": 1.8, "film's_largest_move_Å": 2.5, "lesser_sites_passed": 2}, {"top_eV": 7.05, "top_is": "the highest point of a pull or a band, as no saddle converged", "neighbours_at_the_top_Å": "O 1.85, O 2.27", "next_site_eV": 2.51, "neighbours_there_Å": "O 1.72, O 2.10, O 2.16, O 2.38, Si 2.54", "guest_moves_Å": 5.1, "film's_largest_move_Å": 4.7, "lesser_sites_passed": 2}, {"top_eV": 6.39, "top_is": "the highest point of a pull or a band, as no saddle converged", "neighbours_at_the_top_Å": "O 1.71, O 2.11, O 2.31, O 2.83, O 2.95", "next_site_eV": 5.23, "neighbours_there_Å": "O 1.73, O 2.06, O 2.19, O 2.42", "guest_moves_Å": 3.0, "film's_largest_move_Å": 1.7}, {"top_eV": 6.59, "neighbours_at_the_top_Å": "O 1.69, O 2.10, O 2.49, O 2.71, O 2.92", "next_site_eV": 5.29, "neighbours_there_Å": "O 1.71, O 2.09, O 2.22, O 2.71", "guest_moves_Å": 1.9, "film's_largest_move_Å": 3.8, "lesser_sites_passed": 1}, {"top_eV": 6.67, "neighbours_at_the_top_Å": "O 1.70, O 2.13, O 2.27, O 2.48", "next_site_eV": 6.15, "neighbours_there_Å": "O 1.71, O 2.15, O 2.34, O 2.35", "guest_moves_Å": 2.2, "film's_largest_move_Å": 2.5}], "film's_bonds_changed_at_the_end": {"broken": {"P–O": 1}, "made": {"P–O": 3}}, "lasting_change_in_the_film_eV": 5.74}}, "cell 2": {"search": "6 paths that a learned potential proposed, 582 pulls (77 of them drawing together atoms of the film that had lost a bond) and 21 bands met 247 sites and 24 converged saddles, in 33,305 force calls, of which the last 6,004 gained little or nothing.", "barrier_eV": {"r²SCAN": 7.39, "r²SCAN+rVV10": 7.35, "PBEsol": 7.07, "HSE06": 7.44, "DD-PBE0": 7.78}, "r²SCAN": {"lowest_site": {"film's_bonds_changed": {"broken": {"P–O": 3}}, "neighbours_Å": "O 1.89, O 1.91, O 1.94, O 1.94, O 2.38", "guest's_Bader_charge_e": 2.8, "cell's_moment_μB": 1.0, "guest's_Hirshfeld_moment_μB": 0.05, "highest_filled_level": {"over_the_film's_valence_edge_eV": 2.76, "share_on_the_guest": 0.04}, "lowest_empty_level": {"over_the_film's_valence_edge_eV": 4.49, "share_on_the_guest": 0.19}, "film's_strain_energy_eV": 14.57, "atoms_within_3.6_Å_of_the_guest_xyz": "O 0.99 1.58 0.30; O 1.34 -0.71 -1.16; O -0.92 -0.23 1.69; O -1.39 0.52 -1.25; O -0.93 -2.15 -0.42; P 0.46 -1.13 2.10; Si 2.56 1.92 0.50; Si -2.49 -0.20 -2.17; Si 2.02 -2.02 -1.72; O 3.49 0.64 0.10; P -0.45 -3.40 -1.07"}, "highest_top": {"distance_from_the_lowest_site_Å": 3.2, "film's_bonds_changed_since_then": {"broken": {"P–O": 1}, "made": {"P–O": 2}}, "neighbours_Å": "O 1.74, O 2.01, O 2.10", "guest's_Bader_charge_e": 1.97, "cell's_moment_μB": 1.0, "guest's_Hirshfeld_moment_μB": 1.3, "highest_filled_level": {"over_the_film's_valence_edge_eV": 3.41, "share_on_the_guest": 0.66}, "lowest_empty_level": {"over_the_film's_valence_edge_eV": 4.68, "share_on_the_guest": 0.42}, "film's_strain_energy_eV": 12.94, "atoms_within_3.6_Å_of_the_guest_xyz": "O -0.73 -0.07 1.57; O 0.82 1.56 -0.96; O -1.72 0.39 -1.13; P -1.11 -0.68 -2.01; O 0.31 -0.29 -2.67; O -1.28 -2.15 -1.50; Si 1.31 1.07 -2.41; O 1.54 -2.18 1.88"}, "hops": [{"top_eV": 4.18, "top_is": "the highest point of a pull or a band, as no saddle converged", "neighbours_at_the_top_Å": "O 1.93, O 1.94, O 2.05, P 2.28, O 2.93", "next_site_eV": 0.63, "neighbours_there_Å": "O 1.73, O 1.88, O 1.90, O 2.40, P 2.48", "guest_moves_Å": 1.0, "film's_largest_move_Å": 2.0, "lesser_sites_passed": 1}, {"top_eV": 5.32, "top_is": "the highest point of a pull or a band, as no saddle converged", "neighbours_at_the_top_Å": "O 1.86, O 2.02, O 2.07", "next_site_eV": 1.88, "neighbours_there_Å": "O 1.81, O 1.99, O 2.02, P 2.57", "guest_moves_Å": 2.1, "film's_largest_move_Å": 3.0, "lesser_sites_passed": 6}, {"top_eV": 7.39, "top_is": "the highest point of a pull or a band, as no saddle converged", "neighbours_at_the_top_Å": "O 1.74, O 2.01, O 2.10", "next_site_eV": 2.43, "neighbours_there_Å": "O 1.74, O 1.94, O 2.02, O 2.11", "guest_moves_Å": 3.3, "film's_largest_move_Å": 3.6, "lesser_sites_passed": 2}, {"top_eV": 5.8, "top_is": "the highest point of a pull or a band, as no saddle converged", "neighbours_at_the_top_Å": "O 1.72, O 1.95, O 2.04, O 2.17", "next_site_eV": 1.05, "neighbours_there_Å": "O 1.72, O 1.89, O 1.92, O 1.94, O 2.57", "guest_moves_Å": 1.3, "film's_largest_move_Å": 3.3, "lesser_sites_passed": 3}, {"top_eV": 4.32, "top_is": "the highest point of a pull or a band, as no saddle converged", "neighbours_at_the_top_Å": "O 1.72, O 1.90, O 1.92, O 2.25, O 2.38, O 2.63, O 2.86, O 2.95", "next_site_eV": 0.99, "neighbours_there_Å": "O 1.84, O 1.87, O 1.90, O 2.01, O 2.07", "guest_moves_Å": 1.5, "film's_largest_move_Å": 3.8, "lesser_sites_passed": 4}, {"top_eV": 7.24, "top_is": "the highest point of a pull or a band, as no saddle converged", "neighbours_at_the_top_Å": "O 1.72, O 1.95, O 2.29, O 2.35, O 2.50, O 2.54, O 2.64", "next_site_eV": 3.12, "neighbours_there_Å": "O 1.74, O 1.96, O 1.96, O 2.23, O 2.49", "guest_moves_Å": 5.9, "film's_largest_move_Å": 7.8, "lesser_sites_passed": 5}], "film's_bonds_changed_at_the_end": {"broken": {"Si–O": 1, "B–O": 1, "P–O": 2}, "made": {"Si–O": 1, "B–O": 1, "P–O": 3}}, "lasting_change_in_the_film_eV": 7.29}}}, "doubts": ["Some of these results are doubtful; see the notes after them."], "notes_on_the_results": {"doubts": ["At the highest top in cell 1, the state in r²SCAN, r²SCAN+rVV10, PBEsol, HSE06 and DD-PBE0 has a moment of about 3 μB, but the structure was found with 1.", "The highest top in cell 1 is the highest point of a pull or a band, as no saddle converged, so it's rough.", "In cell 1 the guest leaves the film damaged, so a lower way probably exists, which may be a collective one.", "At the highest top in cell 2, in r²SCAN, r²SCAN+rVV10 and PBEsol, an electron lies in the film, away from the guest.", "At the highest top in cell 2, in HSE06 and DD-PBE0, much of the spin lies in the film, away from the guest.", "At the highest top in cell 2, the state in HSE06 and DD-PBE0 has a moment of about 3 μB, but the structure was found with 1.", "The highest top in cell 2 is the highest point of a pull or a band, as no saddle converged, so it's rough.", "In cell 2 the guest leaves the film damaged, so a lower way probably exists, which may be a collective one."]}, "run_times": ["further relaxations at one charge, in r²SCAN at the searches' cutoff, in our DFT code, 2 runs (114 atoms): 191 to 222 s each on one H100.", "a stretch of the search for hops, in r²SCAN at the searches' cutoff, in our DFT code, 6 runs (114 atoms): 692 to 4,251 s each on one H100.", "searches for saddles and their ends with a learned potential, and not DFT, 4 runs (114 atoms): 679 to 895 s each on one shared H100.", "saddles from proposed paths, in r²SCAN at the searches' cutoff, in our DFT code, 2 runs (114 atoms): 659 s each on one H100.", "single points in r²SCAN, with the search for lower states, in our DFT code, 8 runs (113 to 114 atoms): 70 to 1,927 s each on 8 vCPUs (AMD EPYC 9755).", "single points in r²SCAN, then r²SCAN+rVV10, then PBEsol, with the search for lower states, in our DFT code, 5 runs (114 atoms): 345 to 565 s each on 8 vCPUs (AMD EPYC 9755).", "single points in HSE06, then DD-PBE0, with the search for lower states, in our DFT code, 5 runs (114 atoms): 40 to 73 s each on one H100.", "relaxations of the film with the guest taken out, in r²SCAN at the searches' cutoff, in our DFT code, 2 runs (113 atoms): 896 to 998 s each on 4 vCPUs (AMD EPYC 9755).", "bands that could complete a lower chain, in r²SCAN at the searches' cutoff, in our DFT code (114 atoms): 176 s on one H100."]}